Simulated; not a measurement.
{"formula": "Ag2MgInS4", "space_group": "I-4", "property": "electric field gradients and quadrupole couplings", "method": {"name": "r²SCAN", "program": "dft", "known_error": "In our tests on 74 crystals, 83 quadrupole couplings of various elements lay typically 10% from the measured ones, and within 25% four times in five, though small ones can be far off."}, "notes": ["The gradients are for atoms at rest. Vzz is the tensor's principal value of largest size. A coupling is the size of eQVzz/h, for the isotope's tabulated quadrupole moment Q (Stone, IAEA, INDC(NDS)-0833, 2021). A site's number counts its element's sites in the structure's order.", "Spin–orbit coupling is left out, which can move the gradients at and beside In. In our tests it moved some heavy elements' by next to nothing, and Bi's in Bi₂Se₃ by over half."], "caution": "Some of these results are doubtful; see the notes after them.", "values": {"sites": {"Ag1": {"Vzz_1e21_V_per_m2": -1.25, "asymmetry": 0.0}, "Ag2": {"Vzz_1e21_V_per_m2": 0.75, "asymmetry": 0.0}, "Mg": {"Vzz_1e21_V_per_m2": 0.02}, "In": {"Vzz_1e21_V_per_m2": 0.06, "asymmetry": 0.0, "Vzz_axis": "along c", "isotope": "115In", "quadrupole_coupling_size_MHz": 1.04, "highest_NQR_line_MHz": 0.174}, "S": {"Vzz_1e21_V_per_m2": 5.59, "asymmetry": 0.95, "isotope": "33S", "quadrupole_coupling_size_MHz": 9.37, "highest_NQR_line_MHz": 5.34}}}, "structure": {"cell": {"a": 5.835, "c": 11.131}, "sites": [["Ag", "2a", 0, 0, 0], ["Ag", "2c", 0, 0.5, 0.25], ["Mg", "2b", 0, 0, 0.5], ["In", "2d", 0, 0.5, 0.75], ["S", "8g", 0.2416, 0.2485, 0.6236]], "relaxed_in": "r²SCAN", "starting_structure": "a calculated one from the Alexandria database"}, "ground_state": {"method": "r²SCAN", "program": "dft", "energy_above_hull_meV_per_atom": 95, "magnetic_order": "none"}, "notes_on_the_results": {"notes": ["By Löwdin's projections, In's p orbital along the axis of Vzz holds 0.53 electrons, and the two across it 0.52 each on average. These counts move charge from anions to cations, so they compare only between sites with like neighbours, and to about 0.03 electron. In our tests an imbalance of under 0.2 electron followed the gradient poorly.", "At Ag1, Ag2, Mg and S, a coarser mesh of k-points may change the gradient by up to a quarter, or by 0.04 × 10²¹ V/m² where it is small.", "At Mg the asymmetry comes out as 0.00, and 25Mg's coupling and highest NQR line as 0.077 and 0.023 MHz. Only Vzz is given as a value, and it shows only that the gradient is near zero, since in a metal so small a one may be mostly the k-mesh's noise.", "Where the asymmetry is near 1, Vzz's sign and axis say little."]}, "run_times": {"this_property": ["r²SCAN single point with electric field gradients, 2 runs (8 atoms): 14 s (972 k-points) and 26 s (2,000 k-points) on 16 vCPUs (AMD EPYC).", "r²SCAN single point (8 atoms, 432 k-points): 36 s on 4 vCPUs (AMD EPYC).", "Together these used 13 vCPU-minutes."]}}